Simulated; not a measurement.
{"formula": "Sc3PtC4", "space_group": "Immm", "property": "optical response and colour of a metal", "method": {"name": "r²SCAN", "program": "dft", "known_error": "In our tests on 21 metals, its reflectance near 633 nm missed the measured one by 4 percentage points in the median, but by 19 to 28 in copper, TiN and AuAl₂, and in an earlier test by 38 in VN."}, "notes": ["The spectrum is that of independent particles, without local fields or spin–orbit coupling. The free electrons' damping isn't calculated, but taken as 0.1 eV. The transitions between bands are smeared by 0.1 eV, and their lifetimes, which would smooth peaks and dips, are left out.", "A reflectance is a flat surface's at normal incidence, and the colour is that of its mirror reflection in daylight. They and ε are means over polarisations. The film is free-standing and has that mean ε, and the sunlight is AM1.5G. The sphere is far smaller than the wavelength, and a value for a range is a mean over photon energy.", "The lowest plasmon is taken as the first energy at which ε₁ rises through zero with an ε₂ under 2, or under 5 if that zero is sharp. The strongest peak of energy loss can lie far higher. Over 8 eV ε₁ often grazes zero, so the plasmon can be many eV wide, and another zero could have counted. Its energy hasn't been tested against measurement."], "values": {"unscreened_plasma_energy_of_free_electrons_eV": 2.83, "least_unscreened_plasma_energy_over_polarisations_eV": 1.53, "polarisation_of_plasmon_and_onset": "along a", "lowest_plasmon_eV": 12.62, "interband_onset_eV": null, "reflectance_percent": {"450 nm": 38, "550 nm": 44, "633 nm": 40, "650 nm": 40}, "permittivity_at_633_nm": {"ε1": 7.2, "ε2": 16}, "interband_ε2": {"0.5 eV": 23, "0.75 eV": 14, "1 eV": 18, "1.25 eV": 17, "1.5 eV": 15, "2 eV": 16, "3 eV": 8.5, "5 eV": 8.7}, "colour_CIELAB": {"L*": 71, "a*": -4, "b*": 5, "C*": 6}, "sunlight_absorbed_by_an_opaque_piece_percent": 55, "daylight_through_a_10_nm_film_percent": 29, "width_of_hyperbolic_range_eV": 0.16, "absorption_of_a_small_sphere_in_water_um2_per_um3": {"400 to 700 nm": 13, "700 to 1350 nm": 7.5}, "mean_interband_ε2_from_800_to_2500_nm": 17}, "structure": {"cell": {"a": 3.477, "b": 4.469, "c": 12.114}, "sites": [["Sc", "2a", 0, 0, 0], ["Sc", "4j", 0.5, 0, 0.3095], ["Pt", "2c", 0.5, 0.5, 0], ["C", "8l", 0, 0.3367, 0.3716]], "relaxed_in": "r²SCAN", "starting_structure": "a calculated one from the Open Quantum Materials Database"}, "ground_state": {"method": "r²SCAN", "program": "dft", "energy_above_hull_meV_per_atom": 70, "magnetic_order": "none"}, "notes_on_the_results": {"notes": ["The free electrons' plasma energy is 2.83 eV (3.7 along a, 2.9 along b and 1.5 along c). The plasmon is given for light polarised along a, where the crystal conducts best. That polarisation's ε₁ first rises through zero at 1.34 eV, but with an ε₂ of 6.6 that is too damped to count as a plasmon. The lowest zero that is sharp, or has little loss, is the plasmon at 12.62 eV.", "Up to 8 eV, the mean ε₂ of the transitions between bands has local peaks of 19 at 1.1 eV and 10 at 3.4 eV. For light polarised along a, the ε₂ of the transitions between bands is already over 1 at 0.3 eV, the lowest energy that is looked at, so no onset is given. A clear window, in which it stays under 1 just above the plasmon, is looked for only where the plasmon lies under 5 eV.", "At 633 nm, by axis, ε is 6.3 + 5.0i along a, 10 + 32i along b and 5.1 + 11i along c. Depending on the polarisation, it reflects 26% along a, 57% along b and 38% along c, a contrast of 32 points by the unrounded values.", "The absorption of a small sphere of it in water has no strong, clear peak between 0.5 and 5 eV, but rises to 43 μm² per μm³ by 5 eV. The sphere's plasmon needs ε₁ near −3.5 and a small ε₂.", "From 0.52 eV to 0.68 eV the crystal is hyperbolic: ε₁ is negative for one polarisation and positive for another, and in both larger in size than ε₂. The loss matters least at 0.56 eV, where ε is −27 + 22i along a, −6.0 + 41i along b and 16 + 13i along c. Its lower end is set by the positive ε₁, and just beyond it ε is 14 + 14i along c. Its upper end is set by the negative ε₁, and just beyond it ε is −16 + 16i along a."]}, "run_times": {"this_property": ["r²SCAN single point with independent-particle optics (8 atoms, 640 k-points, 320-point k-mesh for the optics, 85 bands, k·p interpolation between the k-points): 47 s on 4 vCPUs (AMD EPYC)."]}}